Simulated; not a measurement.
{"formula": "TiV2Mn3", "space_group": "P4/mmm", "property": "plasma frequency and Fermi velocity", "method": {"name": "r²SCAN", "program": "The DFT code and BoltzTraP2 26.3.1", "known_error": "In our tests on 28 metals, its plasma frequencies missed the measured ones by 13% in the median and were mostly too high, most of all in the magnets Fe and FeSn, at 1.7 and 2.6 times the measured."}, "notes": ["BoltzTraP2 interpolated the bands from 1496 irreducible k-points. The sums over the Fermi surface are at 300 K, without spin–orbit coupling. The plasma frequency is Drude's, unscreened. All electrons are taken to have one mean free path λ, which isn't calculated. Correlations that make electrons heavier are left out.", "These are the figures of the magnetic order that is given, and can change much with that order.", "The remaining notes are on the crystal's structure and ground state.", "r²SCAN can give a metal moments that are too large, or that the real one lacks, and can choose the wrong order.", "r²SCAN's large moments on V made several metals' volumes over 5% too large in our tests."], "structure": {"cell": {"a": 2.971, "c": 9.04}, "sites": [["Ti", "1a", 0, 0, 0], ["V", "2g", 0, 0, 0.3336], ["Mn", "1d", 0.5, 0.5, 0.5], ["Mn", "2h", 0.5, 0.5, 0.1772]], "relaxed_in": "r²SCAN", "starting_structure": "a calculated one from the Open Quantum Materials Database"}, "values": {"plasma_frequency_eV": 4.1, "rms_fermi_velocity_1e5_m_per_s": 4.06, "resistivity_times_mean_free_path_1e-16_ohm_m2": 12.9, "lowest_plasma_frequency_eV": 3.88, "highest_plasma_frequency_eV": 4.21, "resistivity_times_mean_free_path_along_best_axis_1e-16_ohm_m2": 12.0, "resistivity_times_mean_free_path_along_worst_axis_1e-16_ohm_m2": 15.3, "spin_polarisation_of_current_percent": -1}, "ground_state": {"method": "r²SCAN", "program": "dft", "energy_above_hull_meV_per_atom": 0, "magnetic_order": "ferrimagnetic"}, "notes_on_the_results": {"notes": ["The plasma frequency is 4.21 eV in the ab plane and 3.88 along c, with a root mean square of 4.10.", "The resistivity times λ is 12.0 × 10⁻¹⁶ Ω m² in the ab plane and 15.3 along c, with a harmonic mean of 12.9.", "The mean plasma frequency is 2.88 eV for the majority spin and 2.92 eV for the minority spin, which add in squares. In these sums the two spins have 0.20 and 0.31 states per eV and atom, with root-mean-square velocities of 4.55 and 3.71 × 10⁵ m/s. With one relaxation time, the current's spin polarisation is 1%, in favour of the minority spin."]}, "run_times": {"this_property": ["r²SCAN single point with band energies (6 atoms, 1,152 k-points, bands at 105 k-points, spin-polarised): 33 s on 4 vCPUs (AMD EPYC).", "r²SCAN single point with band energies, 7 runs (6 atoms, 1,152 k-points, spin-polarised): from 12 s (bands at 234 k-points) to 23 s (bands at 748 k-points) on 16 vCPUs (AMD EPYC), summing to 1.9 min.", "BoltzTraP2, band interpolation and Boltzmann transport, 4 runs (6 atoms): from 10 s (14 bands, 105 irreducible k-points) to 22 s (16 bands, 1,496 irreducible k-points) on 4 vCPUs (AMD EPYC), summing to 58 s.", "Together these used 36 vCPU-minutes."]}}